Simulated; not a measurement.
{"formula": "Pb2FePuO8", "space_group": "Cmmm", "property": "relaxed structure and formation energy", "method": {"name": "r²SCAN", "program": "dft", "known_error": "On compounds of Pa to Cm in our tests, with or without rVV10, it missed over 50 measured formation enthalpies by 0.07 to 0.08 eV per atom and 147 volumes by 2.2% on average."}, "notes": ["A learned potential took the relaxation's first steps, and DFT finished it. No distortion of lower symmetry was looked for, except any that an order of spins or orbitals brings, so the crystal may be unstable against one.", "The values with spin–orbit coupling rest on a further run, with no atom moved and the spins started along c. All the others leave it out. With Pa to Cm we haven't tested the coupling's effect on the formation energy against measurement, and it can differ much between functionals and between programs.", "The hull is built from a list of measured and predicted phases of these elements, in the same method. Most of those were relaxed by a learned potential and then loosely by DFT, which in a few left the potential's cell as it was.", "In our tests the cohesive energies of 22 transition metals missed by 0.4 eV per atom on average, and a compound carries its elements' errors in proportion.", "In our tests the cohesive energies of Th to Cm missed by up to 1 eV per atom.", "Without spin–orbit coupling, which lowers free atoms of Tl, Pb, Bi and Po, the cohesive energy is too high.", "The density takes Pu's mass number as 244.", "A label such as O1 counts that element's sites, in the structure's order.", "Our list of phases has no other structure of this formula, so none was compared.", "A partly filled 5f shell has several states in r²SCAN, and a calculation can end in one that is up to 0.1 eV per atom above the lowest, with another gap and another ranking of the magnetic orders.", "The moments on plutonium are the spins alone, without the orbital moment, which opposes the spin and is usually as large or larger. The real moments on plutonium, and their order, may be quite different, or they may vanish.", "Plutonium has no stable isotope, so this crystal is radioactive.", "Its gap is called direct or indirect in the zone of the magnetic cell, which is twice as large as the crystal's primitive cell and folds its bands. r²SCAN puts the filled 5f levels of plutonium too high and the empty ones too low, so the real gap may be much wider than r²SCAN's, as it was by 1.5 to 2 eV in our tests of three dioxides.", "r²SCAN can choose the wrong magnetic order, or give one to a crystal that really has none."], "caution": "Some of these results are doubtful; see the notes after them.", "structure": {"cell": {"a": 7.009, "b": 6.996, "c": 6.537}, "sites": [["Pb", "4k", 0, 0, 0.2407], ["Fe", "2b", 0.5, 0, 0], ["Pu", "2c", 0.5, 0, 0.5], ["O", "4g", 0.2104, 0, 0], ["O", "4h", 0.1919, 0, 0.5], ["O", "8n", 0, 0.3153, 0.2436]], "relaxed_in": "r²SCAN", "before_relaxation": {"source": "a calculated one from the Alexandria database", "space_group": "Cmmm", "cell": {"a": 7.112, "b": 7.161, "c": 6.601}, "sites": [["Pb", "4k", 0, 0, 0.2418], ["Fe", "2b", 0.5, 0, 0], ["Pu", "2c", 0.5, 0, 0.5], ["O", "4g", 0.2113, 0, 0], ["O", "4h", 0.1957, 0, 0.5], ["O", "8n", 0, 0.3194, 0.2492]]}}, "values": {"formation_energy_eV_per_atom": -1.643, "energy_above_hull_meV_per_atom": 101, "cohesive_energy_eV_per_atom": 4.66, "band_gap_eV": 0.67, "gap_is_direct": false, "least_direct_gap_eV": 0.87, "density_g_per_cm3": 8.73, "volume_Å3_per_atom": 13.36, "magnetic_order": "antiferromagnetic", "kind_of_order_is_decided_in_this_method": true, "net_moment_μB_per_formula_unit": 0.0, "formation_energy_with_spin_orbit_eV_per_atom": -1.64, "band_gap_with_spin_orbit_eV": 0.88, "dimensions_of_bonding": 3, "is_polar": false, "nearest_neighbours_Å": {"Fe–O": 2.03, "Pu–O": 2.12, "Pb–O": 2.16}, "neighbours": {"Pb": "6 O (4 at 2.16 and 2 at 2.21 Å) [PbO₆ octahedron, angles 77 to 98°]", "Fe": "6 O (2 at 2.03 and 4 at 2.05 Å) [FeO₆ octahedron, angles 78 to 102°]", "Pu": "6 O (4 at 2.12 and 2 at 2.16 Å) [PuO₆ octahedron, angles 75 to 105°]", "O1": "1 Fe at 2.03 Å and 2 Pb at 2.16 Å", "O2": "1 Pu at 2.16 Å and 2 Pb at 2.16 Å", "O3": "1 Fe at 2.05 Å, 1 Pu at 2.12 Å and 1 Pb at 2.21 Å"}, "shortest_distances_of_other_pairs_Å": {"Pb–Pb": 3.15, "Fe–Pu": 3.27, "Pb–Fe": 3.84, "Pb–Pu": 3.89}, "lowest_mixture_of_other_formulas": [{"formula": "PbO2", "space_group": "P4_2/mnm", "share_of_atoms": 0.375, "formation_energy_eV_per_atom": -0.964, "structure_is_from": "the Materials Project"}, {"formula": "PbFe2O6", "space_group": "P-31m", "share_of_atoms": 0.375, "formation_energy_eV_per_atom": -1.298, "structure_is_from": "OQMD"}, {"formula": "PuO2", "space_group": "Fm-3m", "share_of_atoms": 0.25, "formation_energy_eV_per_atom": -3.581, "structure_is_from": "the Materials Project"}], "energy_above_that_mixture_meV_per_atom": 101}, "notes_on_the_results": {"notes": ["Through its 6 O, Pb shares edges with 2 Pb, and corners with 4 Fe and 4 Pu. Through its 6 O, Fe shares edges with 2 Pu, and corners with 8 Pb. Through its 6 O, Pu shares edges with 2 Fe, and corners with 8 Pb.", "The formation energy is relative to fcc Pb, ferromagnetic bcc Fe, distorted δ-Pu (not its usual form, antiferromagnetic in r²SCAN, unlike the real metal) and O₂ molecules.", "In its magnetic order, a distortion strains the crystal by up to 0.8% and shifts atoms by up to 0.07 Å, which is averaged out in the structure that is given.", "Spin–orbit coupling changes the gap by at most a third, and on average narrows the direct gaps by under a third of the least one, so the bands are taken not to be inverted by it."]}, "run_times": {"relaxation_and_ground_state": ["The learned potential PET-OMat, first guess at the structure, which DFT may not use (12 atoms): 10 s on 4 vCPUs (AMD EPYC).", "r²SCAN single point, 6 runs (12 atoms): from 10 s (192 k-points, light settings) to 99 s (192 k-points, spin-polarised, light settings) on 4 vCPUs, summing to 4.4 min.", "r²SCAN single point, 22 runs (spin-polarised): from 20 s (24 atoms, 96 k-points, light settings) to 2.5 min (24 atoms, 128 k-points, light settings) on 16 vCPUs, summing to 20 min.", "r²SCAN relaxation, 3 runs (spin-polarised): from 83 s (12 atoms, 256 k-points, 7 steps) to 4.5 min (24 atoms, 72 k-points, 8 steps) on 16 vCPUs, summing to 7.5 min.", "r²SCAN single point with band energies, 4 runs (24 atoms, spin-polarised): from 36 s (36 k-points, bands at 10 k-points) to 67 s (120 k-points, bands at 125 k-points) on 16 vCPUs (Intel Xeon), summing to 3.6 min.", "r²SCAN+SOC single point with band energies, 2 runs (24 atoms, 36 k-points): 9.5 min (bands at 10 k-points) and 18 min (with a search for the band edges over many further k-points) on 16 vCPUs (AMD EPYC).", "Together these used 16 vCPU-hours."]}}